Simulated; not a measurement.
{"formula": "La3Ru2Ga3", "space_group": "C2/m", "property": "plasma frequency and Fermi velocity", "method": {"name": "r²SCAN", "program": "The DFT code and BoltzTraP2 26.3.1", "known_error": "In our tests on 28 metals, its plasma frequencies missed the measured ones by 13% in the median and were mostly too high, most of all in the magnets Fe and FeSn, at 1.7 and 2.6 times the measured."}, "notes": ["BoltzTraP2 interpolated the bands from 2318 irreducible k-points. The sums over the Fermi surface are at 300 K, without spin–orbit coupling. The plasma frequency is Drude's, unscreened. All electrons are taken to have one mean free path λ, which isn't calculated. Correlations that make electrons heavier are left out."], "structure": {"cell": {"a": 16.152, "b": 4.598, "c": 5.099, "beta": 97.88}, "sites": [["La", "2a", 0, 0, 0], ["La", "4i", 0.1622, 0, 0.5634], ["Ru", "4i", 0.2071, 0, 0.0851], ["Ga", "2d", 0, 0.5, 0.5], ["Ga", "4i", 0.3578, 0, 0.949]], "relaxed_in": "r²SCAN", "starting_structure": "a calculated one from the Open Quantum Materials Database"}, "values": {"plasma_frequency_eV": 2.91, "rms_fermi_velocity_1e5_m_per_s": 3.81, "resistivity_times_mean_free_path_1e-16_ohm_m2": 23.4, "lowest_plasma_frequency_eV": 2.26, "highest_plasma_frequency_eV": 3.46, "resistivity_times_mean_free_path_along_best_axis_1e-16_ohm_m2": 17.0, "resistivity_times_mean_free_path_along_worst_axis_1e-16_ohm_m2": 38.0}, "ground_state": {"method": "r²SCAN", "program": "dft", "energy_above_hull_meV_per_atom": 67, "magnetic_order": "none"}, "notes_on_the_results": {"notes": ["The plasma frequency is 3.46 eV along b, 2.88 at 11° from c and 2.26 at 11° from the normal to the bc plane, with a root mean square of 2.91. On their own k-mesh, these sums have 0.52 states per eV and atom at the Fermi level.", "The resistivity times λ is 17.0 × 10⁻¹⁶ Ω m² along b, 23.2 at 8° from c and 38.0 at 8° from the normal to the bc plane, with a harmonic mean of 23.4."]}, "run_times": {"this_property": ["r²SCAN single point with band energies, 8 runs (8 atoms, 240 k-points): from 13 s (bands at 112 k-points) to 31 s (bands at 1,159 k-points) on 16 vCPUs (AMD EPYC), summing to 3.0 min.", "BoltzTraP2, band interpolation and Boltzmann transport, 4 runs (8 atoms, 5 bands): from 3 s (112 irreducible k-points) to 25 s (2,318 irreducible k-points) on 4 vCPUs (AMD EPYC), summing to 36 s.", "Together these used 50 vCPU-minutes."]}}